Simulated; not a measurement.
{"formula": "Cs3Sr2PbBr9", "space_group": "P-3m1", "property": "refractive index and optical absorption", "method": {"name": "r²SCAN with spin–orbit coupling, by independent particles, with the shift that would give HSE06's gap without the coupling, and without excitons, local fields or phonons", "program": "dft", "known_error": "In our tests it missed 15 measured gaps of compounds of Tl, Pb or Bi by 0.4 eV on average, mostly too low, and eight refractive indices were 4% too high."}, "notes": ["Each transition is smeared by 0.1 eV, which limits how well an onset is placed.", "In our tests on five halides of Tl or Pb, HSE06's gap with the coupling was 0.4 to 1.0 eV narrower than the measured one.", "The remaining notes are on the crystal's structure and ground state.", "Without spin–orbit coupling, the gap in r²SCAN+rVV10 of a halide of Tl or Pb is typically about 10% too narrow.", "With spin–orbit coupling a gap in r²SCAN+rVV10 is usually too narrow, so it needn't be nearer the real one than the gap without."], "structure": {"cell": {"a": 8.356, "c": 10.234}, "sites": [["Cs", "1a", 0, 0, 0], ["Cs", "2d", "1/3", "2/3", 0.3385], ["Sr", "2d", "1/3", "2/3", 0.8341], ["Pb", "1b", 0, 0, 0.5], ["Br", "3e", 0.5, 0, 0], ["Br", "6i", 0.1669, 0.8331, 0.666]], "relaxed_in": "r²SCAN+rVV10", "starting_structure": "a calculated one from the Alexandria database"}, "values": {"refractive_index_at_long_wavelengths": 1.77, "electronic_permittivity": 3.13, "refractive_index_at_589_nm": 1.82, "birefringence_at_long_wavelengths": 0.001, "birefringence_at_589_nm": 0.001, "abbe_number": 22, "onset_of_direct_absorption_at_1_per_μm_eV": 4.16, "onset_above_band_gap_eV": 0.08, "onset_of_direct_absorption_at_10_per_μm_eV": 4.22, "direct_absorption_at_589_nm_per_μm": 0, "efficiency_of_an_ideal_solar_cell_0.5_μm_thick_by_direct_absorption_percent": 0.0}, "ground_state": {"method": "r²SCAN+rVV10", "program": "dft", "energy_above_hull_meV_per_atom": 48, "magnetic_order": "none"}, "notes_on_the_results": {"notes": ["Every transition is moved up by 0.41 eV, which without the coupling would make the least direct gap 4.94 eV, as in HSE06. The coupling narrows r²SCAN's least direct gap by 0.78 eV, to 3.74 eV, which the shift makes 4.16 eV. It narrows r²SCAN's band gap by 0.77 eV, and the same change turns the 4.84 eV in HSE06 into 4.08 eV.", "All polarisations reach 1 per μm together, at 4.16 eV.", "Up to 11 eV, the mean ε₂, smoothed by 0.1 eV, has peaks of 2.2 at 4.3 eV, 2.7 at 5.7 eV, 4.7 at 7.5 eV and 2.7 at 10.5 eV.", "Without the coupling, by the same functional and shift, absorption would reach 1 per μm at 4.98 eV, which is 0.14 eV above its band gap of 4.84 eV; the spread between polarisations would be 0.09 eV; the index at 589 nm would be 1.80; the Abbe number would be 25.9; a film's efficiency would be 0.0%."]}, "run_times": {"this_property": ["r²SCAN single point, 2 runs (15 atoms): 18 s (18 k-points) and 29 s (100 k-points) on 4 vCPUs (Intel Xeon).", "r²SCAN single point with band energies, 2 runs (15 atoms, 18 k-points): 7 s (bands at 25 k-points) and 18 s (bands at 35 k-points) on 16 vCPUs (Intel Xeon).", "HSE06 single point with band energies (15 atoms, 18 k-points, bands at 2 k-points): 48 s on 16 vCPUs (Intel Xeon).", "r²SCAN+SOC single point with band energies (15 atoms, 18 k-points, with a search for the band edges over many further k-points): 25 s on 16 vCPUs (Intel Xeon).", "r²SCAN+SOC single point with independent-particle optics (15 atoms, 36 k-points, 972-point k-mesh for the optics, 350 bands): 13 min on 16 vCPUs (Intel Xeon).", "r²SCAN single point with independent-particle optics (15 atoms, 36 k-points, 972-point k-mesh for the optics, 175 bands): 90 s on 16 vCPUs (Intel Xeon).", "r²SCAN single point with independent-particle optics (15 atoms, 36 k-points, 175 bands, k·p interpolation between the k-points): 4.3 min on 4 vCPUs (Intel Xeon).", "Together these used 4.8 vCPU-hours."]}}